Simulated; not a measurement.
{"formula": "CuIn2SeS3", "space_group": "P1", "property": "magnetic moments under pressure", "method": {"name": "r²SCAN, from cells of slightly less and more volume with the shape and atoms relaxed, at 0 K", "program": "dft", "known_error": "In our tests of r²SCAN on three strongly magnetic metals, the net moment's fall with pressure was within 12% of the measured one in two of them, but three times too small in YFe₂, and in 29 crystals whose d ln m/d ln V was 1 or more, another meta-GGA found no magnetic order in half, and typically differed by a factor of two in the rest."}, "caution": "The crystal's structure or ground state is in some doubt; see the notes after the results.", "structure": {"cell": {"a": 5.588, "b": 5.335, "c": 6.82, "alpha": 112.93, "beta": 113.13, "gamma": 89.88}, "sites": [["Cu", "1a", 0, 0, 0], ["In", "1a", 0.5069, 0.4831, 0.9938], ["In", "1a", 0.7524, 0.2291, 0.4928], ["Se", "1a", 0.1344, 0.654, 0.7268], ["S", "1a", 0.3534, 0.3514, 0.2422], ["S", "1a", 0.6292, 0.0709, 0.7427], ["S", "1a", 0.9039, 0.8533, 0.2407]], "relaxed_in": "r²SCAN", "starting_structure": "a calculated one from the Open Quantum Materials Database"}, "values": {"log_moment_slope_with_log_volume": 1.59, "hydrostatic_bulk_modulus_GPa": 36.5}, "ground_state": {"method": "r²SCAN", "program": "dft", "energy_above_hull_meV_per_atom": 96, "magnetic_order": "ferromagnetic"}, "notes_on_the_results": {"notes": ["With 2% less and more volume (steps of 0.02 in ln V), and the shape and atoms relaxed, in the same magnetic order, the pressure changes by +0.77 and −0.69 GPa, which is a bulk modulus of 36.5 GPa. Each 1% of volume changes a by 0.29%, b by 0.44% and c by 0.28%, and the angles too.", "The integral of the spin density's size, which is 0.14 μB per atom, changes by −3.50% when squeezed and by +2.84% when stretched, so d ln m/d ln V is 1.59. The net moment changes by −0.030 and +0.024 μB per formula unit.", "The remaining notes are on the crystal's structure and ground state.", "DFT often gives a metal weak moments that the real one lacks, so this one's may not be real."]}, "run_times": {"this_property": ["r²SCAN relaxation in a fixed cell, 11 runs (7 atoms, 567 k-points, spin-polarised): from 84 s (2 steps) to 3.2 min (4 steps) on 16 vCPUs (Intel Xeon), summing to 25 min."]}}